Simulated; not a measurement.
{"formula": "CaLa2InO", "space_group": "P4/mmm", "property": "Bader charges", "method": {"name": "r²SCAN+rVV10, with Bader's analysis of the density", "program": "our DFT code", "known_error": "In our tests on over 100 crystals, our DFT code's and VASP's mean charges of an element differed by 0.01 e in the median, and by about 0.3 e at most, in perchlorates, where our DFT code's match a calculation with all the electrons."}, "notes": ["A Bader charge is not an oxidation state: in a salt it's usually smaller, and in an alloy it also counts how the atoms share the space.", "Our own script averages the atoms' charges, and gives any maximum of the density on a bond between two like atoms of a non-metal or metalloid to those atoms.", "Electrons between the atoms, as in an electride, count as an atom's unless the density has a maximum there."], "values": {"mean_charges_e": {"Ca": 1.26, "La": 1.17, "In": -2.09, "O": -1.5}, "mean_basin_volumes_Å3": {"Ca": 15.1, "La": 25.6, "In": 44.9, "O": 13.7}}, "structure": {"cell": {"a": 5.061, "c": 4.876}, "sites": [["Ca", "1a", 0, 0, 0], ["La", "2e", 0, 0.5, 0.5], ["In", "1c", 0.5, 0.5, 0], ["O", "1b", 0, 0, 0.5]], "relaxed_in": "r²SCAN+rVV10", "starting_structure": "a calculated one from the Alexandria database"}, "ground_state": {"method": "r²SCAN+rVV10", "program": "our DFT code", "energy_above_hull_meV_per_atom": 33, "magnetic_order": "none"}, "run_times": {"this_property": ["Our DFT code, r²SCAN+rVV10 single point with Bader charges (5 atoms, 686 k-points): 12 s on 4 vCPUs (AMD EPYC)."]}}